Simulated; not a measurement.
{"material": "CuSn with Al on 4 of 10 Sn sites", "family": "alloyed compounds of solder joints and wire bonds", "design": {"compound": "CuSn", "pad_additive": "none", "pad_percent": 10, "solder_additive": "Al", "solder_percent": 40}, "formula": "Cu5Sn3Al2", "started_from": "a structure of the plain compound from a list of calculated crystals, which a learned potential may have relaxed", "space_group_of_that_start": "P6_3/mmc", "method": "r²SCAN, at 0 K, with the cell and atoms relaxed and without spin–orbit coupling", "check_against_measurements": {"summary": "For plain compounds the change of volume passed its check against diffraction, where differences between two missed by 1.6 percentage points (root mean square, 106 crystals), or 2.1 for those of Fe and Co (19). So did an additive's effect on it in alloys without Fe or Co, missing by 0.8 in 10 series. The heat was compared with calorimetry on 52 crystals, and on 11 additions, whose effects it missed by 3.7 kJ for each mole of atoms, against a bar of 2.5, and the energy above rivals is unchecked.", "properties": {"change of volume": {"bar": "missed, with an error in an additive's effect of 1.01 percentage points in alloys with Fe or Co, the only ones that missed, against a bar of 1 and 1.7 for predicting no change", "least_change_taken_as_resolved": "2.2 percentage points"}, "heat of reaction": {"bar": "missed, with an error in a change of 11 kJ for each mole of atoms, against a bar of 8 and 27 for predicting no change", "least_change_taken_as_resolved": "11.1 kJ/mol of atoms"}}}, "warnings": "The compound is in the lowest of the ordered structures that were tried, which isn't always the one that is known, and it may form only when hot or under pressure. Most measured compounds of Cu, Ni, Fe and Co give out more heat than is calculated, so a positive heat needn't mean that one doesn't form. The rivals are the elements and a list of binary compounds, calculated in the same way, with no solid solutions or ternary compounds. Phonons aren't tested.", "volume_change_on_forming_from_the_solid_elements_percent": -0.39, "heat_of_formation_kJ_per_mole_of_atoms": -3.36, "energy_above_its_rivals_kJ_per_mole_of_atoms": 11.55, "rivals_lowest_mixture_by_shares_of_the_atoms": {"Sn": 0.25, "Cu9Al4": 0.65, "CuSn": 0.1}, "largest_move_of_an_atom_on_relaxing_angstrom": 0.17, "largest_strain_of_the_cells_shape_percent": 1.3, "passes_the_test_of_stability": false, "test_of_stability": "On relaxing, no atom moves by over 0.6 Å and the cell's shape strains by at most 12%. The crystal also lies at most 5 kJ for each mole of atoms above its rivals, or, if the compound without additives already lies above its own rivals, at most 5 kJ more than that.", "volume_cubic_angstrom_per_atom": 17.105, "density_g_per_cm3": 7.066, "structure_before_relaxing": {"cell_angstrom": [[6.2937, 0.0, 0.0], [-0.0, 6.927, 0.0], [-0.0596, -3.4635, 7.7202]], "symbols": ["Cu", "Cu", "Al", "Al", "Cu", "Cu", "Sn", "Sn", "Cu", "Cu", "Sn", "Sn", "Cu", "Cu", "Al", "Sn", "Cu", "Cu", "Sn", "Al"], "fractional_positions": [[0.0, 0.0, 0.5], [0.3, 0.1, 0.7], [0.35, 0.11667, 0.4], [0.65, 0.88333, 0.6], [0.2, 0.4, 0.3], [0.5, 0.5, 0.5], [0.55, 0.51667, 0.2], [0.85, 0.28333, 0.4], [0.8, 0.6, 0.7], [0.1, 0.7, 0.9], [0.15, 0.71667, 0.6], [0.45, 0.48333, 0.8], [0.4, 0.8, 0.1], [0.7, 0.9, 0.3], [0.75, 0.91667, 0.0], [0.05, 0.68333, 0.2], [0.6, 0.2, 0.9], [0.9, 0.3, 0.1], [0.95, 0.31667, 0.8], [0.25, 0.08333, 0.0]]}, "structure_after_relaxing": {"cell_angstrom": [[6.3627, 0.0212, 0.0499], [0.0232, 6.9013, -0.0364], [-0.0107, -3.4914, 7.8094]], "symbols": ["Cu", "Cu", "Al", "Al", "Cu", "Cu", "Sn", "Sn", "Cu", "Cu", "Sn", "Sn", "Cu", "Cu", "Al", "Sn", "Cu", "Cu", "Sn", "Al"], "fractional_positions": [[-0.0, 0.0, 0.5], [0.31212, 0.10072, 0.69371], [0.35168, 0.11388, 0.40012], [0.64832, 0.88612, 0.59988], [0.20402, 0.38226, 0.29625], [0.5, 0.5, 0.5], [0.55007, 0.50856, 0.19723], [0.84757, 0.27707, 0.39509], [0.79598, 0.61774, 0.70375], [0.0869, 0.72414, 0.91053], [0.15243, 0.72293, 0.60491], [0.44993, 0.49144, 0.80277], [0.39844, 0.81567, 0.10355], [0.68788, 0.89928, 0.30629], [0.73443, 0.91916, 0.00371], [0.04901, 0.68356, 0.19973], [0.60156, 0.18433, 0.89645], [0.9131, 0.27586, 0.08947], [0.95099, 0.31644, 0.80027], [0.26557, 0.08084, -0.00371]]}, "additives_sites": "One ordered arrangement, the lowest that the learned potential PET-MAD found on relaxing candidates. It also gave the starting volume.", "unused_percentage": "Where the design's additive is \"none\", nothing is added, and the percentage beside it has no effect.", "run_times": ["search of arrangements with the learned potential PET-MAD (20 atoms): 78 s on 16 vCPUs (AMD EPYC).", "r²SCAN relaxation of the cell, 2 runs (20 atoms): 755 to 2,105 s each on 16 vCPUs (Intel Xeon).", "r²SCAN bands in the DFT code (20 atoms): 117 s on 16 vCPUs (Intel Xeon)."]}